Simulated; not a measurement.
{"formula": "CsV2WO8", "space_group": "P-3m1", "property": "orbital make-up of the electronic states", "method": {"name": "r²SCAN+U (U = 1 eV on V and 3 eV on W), with Löwdin's projections of the states", "program": "our DFT code", "known_error": "In our tests on eleven compounds of Cr to Ni, VASP's U, which acts on other orbitals than our DFT code's, gave the d states 1 to 9 points more of the valence edge, in one made the lowest empty state another band's, and moved the d states' centre up by up to 0.4 eV and the anion's p down by up to 0.6 in the five where those were compared, while another choice of orbitals often changes a share by 10 to 60% of itself."}, "notes": ["Our DFT code projects the states on free atoms' orbitals, made orthogonal by Löwdin's method, and our own script averages over energy, so counts and shares are approximate.", "A shell's centre is the mean energy of the middle 80% of its filled states, over all its element's atoms, and its marks are the means around their 10% and 90% points. Its count includes its share of the bonds, so a formally empty shell has one too.", "What a shell has below the lowest energy that is counted, as in the 2s bands of N, O and F, is left out, so its count can be short.", "Energies are from the Fermi level, and states are counted down to −12 eV, or −17 for Cs 5p. A shell may have gaps between its marks, so its centre is a mean and needn't be a level. Weight in a distant band can pull a mark far out, and the centre too.", "The U lowers the filled states of the shell that it acts on and raises the empty ones, so these figures depend on its size.", "Densities of states are of both spins, and are converged to about 5%, except beside narrow peaks and in dips. Those at the Fermi level are averaged over about 0.1 eV, so beside a steep edge they take in its tail.", "The empty d shell of Cs isn't projected on, though those of Ca, Sr and Ba are. So the other atoms' figures take in part of that weight, and can read up to about a fifth higher than they would beside one of those three.", "The rest of the states lies in shells that aren't named, such as most elements' outer s, or in no orbital, as between the atoms. Most metals' empty p shells aren't projected on, so their neighbours' counts and shares take in part of that weight.", "These states are calculated without spin–orbit coupling, which would split Cs 5p and W 5d.", "The remaining notes are on the crystal's structure and ground state.", "The magnetic orders were compared without spin–orbit coupling, which is strong on W, and can change which is lowest.", "r²SCAN+U can choose the wrong magnetic order, or give one to a crystal that really has none.", "A U can give moments to a compound with one d electron that really has none, as it does the metal SrVO₃, and VO₂, whose ions really pair."], "caution": "The crystal's structure or ground state is in some doubt; see the notes after the results.", "structure": {"cell": {"a": 5.57, "c": 8.205}, "sites": [["Cs", "1a", 0, 0, 0], ["V", "2d", "1/3", "2/3", 0.2907], ["W", "1b", 0, 0, 0.5], ["O", "2d", "1/3", "2/3", 0.0937], ["O", "6i", 0.1618, 0.8382, 0.3626]], "relaxed_in": "r²SCAN+U (U = 1 eV on V and 3 eV on W)", "starting_structure": "a calculated one from the Alexandria database"}, "values": {"filled_shells": {"Cs 5p": {"electrons_per_atom": 6.0, "centre_eV": -8.15, "lower_mark_eV": -8.3, "upper_mark_eV": -7.2}, "V 3d": {"electrons_per_atom": 3.0, "centre_eV": -5.33, "lower_mark_eV": -7.4, "upper_mark_eV": -2.9}, "W 5d": {"electrons_per_atom": 3.1, "centre_eV": -6.32, "lower_mark_eV": -7.9, "upper_mark_eV": -1.5}, "O 2p": {"electrons_per_atom": 4.8, "centre_eV": -4.76, "lower_mark_eV": -7.3, "upper_mark_eV": -3.0}}, "states_at_the_fermi_level_per_eV_per_atom": 0.11, "mean_states_per_eV_per_atom_in_ranges_from_the_fermi_level": {"−1.5 to 0 eV": 0.056, "−0.3 to 0 eV": 0.17, "0 to 0.3 eV": 0.089, "0 to 1.5 eV": 0.34}, "shares_at_the_fermi_level_percent": {"W 5d": 37, "V 3d": 37, "O 2p": 22, "the rest": 4}, "states_at_the_fermi_level_per_eV_per_atom_of_its_element": {"V 3d": 0.24, "W 5d": 0.48, "O 2p": 0.036}}, "ground_state": {"method": "r²SCAN+U", "program": "our DFT code", "energy_above_hull_meV_per_atom": 45, "magnetic_order": "ferromagnetic", "kind_of_order_is_decided_in_this_method": false}, "notes_on_the_results": {"notes": ["Within 1.5 eV of the Fermi level the density of states, per eV and atom and averaged over about 0.1 eV, is highest (0.87) at +1.40 eV. Unaveraged, it is under 0.002, as in a gap or a very light band, from about −2.57 to −0.67 eV.", "The remaining notes are on the crystal's structure and ground state.", "The magnetic order is undecided, since the lowest states are too close to rank with confidence.", "The V and W ions lie on a symmetry axis and, by a rough count from the net moment, may have their d level partly filled, and no run started from a Jahn–Teller distortion that alternates from ion to ion. So r²SCAN+U could have missed a gap that needs such a distortion, or an order of the orbitals or charges.", "The electrons with a U may settle in several states, and this is the lowest that a search found in this cell.", "The ground state's Fermi level lies about 0.7 eV above a gap of about 2.0 eV, with 1 electron between them for every 12 atoms.", "The crystal comes out as a metal with its U, which suits insulators: a U favours moments, and an order of charges or orbitals that would open a gap can be missed."]}, "run_times": {"this_property": ["Our DFT code, r²SCAN+U single point with density of states (12 atoms, 320 k-points, 1,568-point k-mesh for the density of states, spin-polarised): 33 s on 16 vCPUs (AMD EPYC)."]}}